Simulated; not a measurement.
{"formula": "Bi3O4Cl", "space_group": "P4/mmm", "property": "relaxed structure and ground state", "method": {"name": "LDA", "program": "dft", "in_general": "The crystal is relaxed with density functional theory in a plane-wave PAW code, using LDA, the local density approximation, with spin. DFT starts from a learned potential's guess (PET-MAD or PET-OMat) where that lies near the starting structure, and from the starting structure too where the guess goes far. A few collinear magnetic orders are tried wherever a moment survives, and the relaxation keeps the starting symmetry unless such an order lowers it. All this is at 0 K, for perfectly ordered crystals, without zero-point energy, spin–orbit coupling, a Hubbard U or long-range dispersion forces.", "caveats": ["Spin–orbit coupling, which is left out, may narrow or close this gap. In our tests on 266 insulators with bismuth, pooled over methods from PBE and r²SCAN to hybrids and G₀W₀, it took 0.45 eV off the gap in the median, and up to 1.7.", "Its PAW files were made for PBE, and in tests two programs' LDA formation energies typically differed by 0.01 eV per atom, and by 0.02 in oxides."]}, "structure": {"cell": {"a": 3.874, "c": 8.84}, "sites": [["Bi", "1a", 0, 0, 0], ["Bi", "2h", 0.5, 0.5, 0.2895], ["O", "4i", 0, 0.5, 0.1668], ["Cl", "1b", 0, 0, 0.5]], "relaxed_in": "LDA", "starting_structure": "a measured one from the Crystallography Open Database", "before_relaxation": {"space_group": "C2/c", "cell": {"a": 19.281, "b": 5.648, "c": 5.695, "beta": 105.65}, "sites": [["Bi", "4e", 0, 0.7075, 0.25], ["Bi", "8f", 0.1466, 0.2078, 0.4332], ["O", "8f", 0.0651, 0.4337, 0.4794], ["O", "8f", 0.0931, 0.0381, 0.1074], ["Cl", "4c", 0.25, 0.25, 0]]}}, "values": {"volume_Å3_per_atom": 16.58, "density_g_per_cm3": 9.09, "formation_energy_eV_per_atom": -1.505, "band_gap_eV": 0.69, "least_direct_gap_eV": 1.44, "magnetic_order": "none"}, "measured": ["The calculation began from the structure of COD 8101670 (Zeitschrift für Kristallographie - New Crystal Structures 213, 695, 1998)."], "notes_on_the_results": {"notes": ["Relaxed Bi₃O₄Cl: space group P4/mmm, 8 atoms in the primitive cell, 16.58 Å³ per atom, 9.09 g/cm³", "The crystal began in space group C2/c with 16 atoms in the primitive cell, and ended within 0.03 Å of this higher symmetry.", "Neighbours: Bi1 has 8 O at 2.43 Å [BiO₈ cube]. Bi2 has 4 O at 2.22 Å and 4 Cl at 3.31 Å. O has 4 Bi (2 at 2.22 and 2 at 2.43 Å). Cl has 8 Bi at 3.31 Å. The shortest Bi–Bi distance is 3.72 Å.", "DFT ends in this structure from a learned potential's guess, which lay near the starting structure.", "Formation energy: −1.505 eV per atom, from rhombohedral Bi (space group R-3m), O₂ molecules and Cl₂ molecules.", "Magnetism: no moments survive from a start with parallel spins.", "Band gap (LDA): 0.69 eV, indirect, from R to Γ. The least direct gap is 1.44 eV, at Γ. Spin–orbit coupling, which is left out, may narrow or close this gap. In our tests on 266 insulators with bismuth, pooled over methods from PBE and r²SCAN to hybrids and G₀W₀, it took 0.45 eV off the gap in the median, and up to 1.7."]}, "run_times": {"this_calculation": ["LDA single point, 2 runs (spin-polarised): 4 s (8 atoms, 72 k-points) and 11 s (16 atoms, 32 k-points) on 4 vCPUs (AMD EPYC).", "LDA relaxation, 3 runs: from 4 s (8 atoms, 128 k-points, 2 steps) to 14 s (16 atoms, 32 k-points, 9 steps) on 4 vCPUs (AMD EPYC), summing to 24 s.", "LDA relaxation, 2 runs (16 atoms): 9 s (64 k-points, 5 steps) and 13 s (147 k-points, 2 steps) on 16 vCPUs (AMD EPYC).", "LDA single point with band energies, 2 runs (8 atoms, 192 k-points): 4 s (bands at 15 k-points) and 6 s (bands at 102 k-points) on 4 vCPUs (AMD EPYC).", "Together these used 9.1 vCPU-minutes."]}}